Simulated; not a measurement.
{"formula": "Au8AlGe2", "space_group": "Immm", "property": "relaxed structure and formation energy", "method": {"name": "r²SCAN", "program": "dft", "known_error": "On alloys and other crystals with few anions or none in our tests, it missed measured formation enthalpies by 0.05 eV per atom and volumes by 1.5% on average. Its competing phases and elements may have used any of our builds. Put on one zero, their energies agreed within 0.13 meV per atom in nine of ten, but about one magnetic run in fifty ended in another state."}, "notes": ["The values with spin–orbit coupling rest on a further run, with no atom moved. All the others leave it out.", "The hull is built from a list of measured and predicted phases of these elements, in the same method. Most of those were relaxed by a learned potential and then loosely by DFT, which in a few left the potential's cell as it was.", "In our tests the cohesive energies of 22 transition metals missed by 0.4 eV per atom on average, and a compound carries its elements' errors in proportion.", "The states at the Fermi level are averaged over about 0.1 eV.", "A label such as Au1 counts that element's sites, in the structure's order.", "The formation energy is relative to fcc Au, fcc Al and diamond Ge.", "Our list of phases has no other structure of this formula, so none was compared."], "structure": {"cell": {"a": 3.596, "b": 8.495, "c": 13.059}, "sites": [["Au", "4g", 0, 0.2299, 0], ["Au", "4i", 0, 0, 0.156], ["Au", "8l", 0, 0.2035, 0.3278], ["Al", "2b", 0, 0.5, 0.5], ["Ge", "4j", 0.5, 0, 0.3902]], "relaxed_in": "r²SCAN", "before_relaxation": {"source": "a calculated one from the Alexandria database", "space_group": "Immm", "cell": {"a": 3.857, "b": 8.22, "c": 12.993}, "sites": [["Au", "4g", 0, 0.2361, 0], ["Au", "4i", 0, 0, 0.1604], ["Au", "8l", 0, 0.2201, 0.3335], ["Al", "2b", 0, 0.5, 0.5], ["Ge", "4j", 0.5, 0, 0.3733]]}}, "values": {"formation_energy_eV_per_atom": 0.006, "energy_above_hull_meV_per_atom": 102, "cohesive_energy_eV_per_atom": 3.52, "band_gap_eV": 0.0, "states_at_fermi_level_per_eV_per_atom": 0.28, "unenhanced_sommerfeld_coefficient_mJ_per_K2_per_mol_of_atoms": 0.66, "density_g_per_cm3": 14.55, "volume_Å3_per_atom": 18.13, "magnetic_order": "none", "formation_energy_with_spin_orbit_eV_per_atom": -0.001, "band_gap_with_spin_orbit_eV": 0.0, "states_at_fermi_level_with_spin_orbit_per_eV_per_atom": 0.28, "dimensions_of_bonding": 3, "is_polar": false, "nearest_neighbours_Å": {"Au–Ge": 2.62, "Au–Al": 2.65}, "neighbours": {"Au1": "2 Al at 2.65 Å, 2 Ge at 2.71 Å and 6 Au (2 at 2.82 and 4 at 2.93 Å)", "Au2": "2 Al at 2.72 Å and 8 Au (2 at 2.82, 2 at 2.83 and 4 at 3.10 Å)", "Au3": "2 Ge at 2.62 Å and 7 Au (3 at 2.83, 2 at 2.93 and 2 at 3.10 Å)", "Al": "8 Au (4 at 2.65 and 4 at 2.72 Å) [distorted cube]", "Ge": "6 Au (4 at 2.62 and 2 at 2.71 Å) and 1 Ge at 2.87 Å"}, "shortest_distances_of_other_pairs_Å": {"Al–Al": 3.6}, "lowest_mixture_of_other_formulas": [{"formula": "Au4Al", "space_group": "P2_13", "share_of_atoms": 0.455, "formation_energy_eV_per_atom": -0.212, "structure_is_from": "the Materials Project"}, {"formula": "Au", "share_of_atoms": 0.364}, {"formula": "Ge", "share_of_atoms": 0.182}], "energy_above_that_mixture_meV_per_atom": 102}, "notes_on_the_results": {"notes": ["DFT reaches this structure both by itself and after a learned potential has taken the relaxation's first steps. No distortion of lower symmetry was looked for, except any that an order of spins or orbitals brings, so the crystal may be unstable against one.", "No lower state came from starting with parallel spins."]}, "run_times": {"relaxation_and_ground_state": ["The learned potential PET-MAD, first guess at the structure, which DFT may not use (11 atoms): 11 s on 4 vCPUs (AMD EPYC).", "r²SCAN single point, 6 runs (11 atoms): from 12 s (160 k-points, light settings) to 30 s (432 k-points) on 4 vCPUs, summing to 2.1 min.", "r²SCAN relaxation, 3 runs (11 atoms): from 18 s (216 k-points, 9 steps) to 25 s (432 k-points, 6 steps) on 16 vCPUs, summing to 62 s.", "r²SCAN relaxation, 2 runs (11 atoms): 27 s (80 k-points, 4 steps) and 45 s (96 k-points, 7 steps) on 4 vCPUs (Intel Xeon).", "r²SCAN single point with band energies (11 atoms, 225 k-points, bands at 205 k-points): 15 s on 16 vCPUs (Intel Xeon).", "r²SCAN single point with density of states (11 atoms, 128 k-points, 1,024-point k-mesh for the density of states): 12 s on 16 vCPUs (AMD EPYC).", "r²SCAN+SOC single point with density of states (11 atoms, 128 k-points, 1,024-point k-mesh for the density of states): 35 s on 16 vCPUs (AMD EPYC).", "Together these used 47 vCPU-minutes."]}}